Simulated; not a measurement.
{"formula": "LiScVCl6", "space_group": "P-31c", "property": "electric field gradients and quadrupole couplings", "method": {"name": "r²SCAN+U (U = 1 eV on V)", "program": "dft", "known_error": "In our tests on 74 crystals, none a known magnet or with a U, 83 quadrupole couplings lay typically 10% from the measured ones, but small ones can be far off, and in four salts with nearly degenerate d orbitals Fe's Mössbauer splittings were mostly 1.6 to 3 times too large."}, "notes": ["The gradients are for atoms at rest. Vzz is the tensor's principal value of largest size. A coupling is the size of eQVzz/h, for the isotope's tabulated quadrupole moment Q (Stone, IAEA, INDC(NDS)-0833, 2021).", "The gradients are those of the magnetic state, whose order, uneven filling of the orbitals or slight distortion can give a site a gradient or an asymmetry that the structure's symmetry forbids. Where it makes a site's atoms differ, the largest is given. An NQR line leaves out the hyperfine field of that order, which would split it.", "The remaining notes are on the crystal's structure and ground state.", "In our tests on five chlorides and bromides, the gap in r²SCAN with a U was up to 1.5 eV too narrow.", "r²SCAN+U can choose the wrong magnetic order, or give one to a crystal that really has none."], "caution": "The crystal's structure or ground state is in some doubt; see the notes after the results.", "structure": {"cell": {"a": 6.276, "c": 11.693}, "sites": [["Li", "2b", 0, 0, 0], ["Sc", "2c", "1/3", "2/3", 0.25], ["V", "2d", "2/3", "1/3", 0.25], ["Cl", "12i", -0.0004, 0.3447, 0.6292]], "relaxed_in": "r²SCAN+U (U = 1 eV on V)", "starting_structure": "a calculated one from the Alexandria database"}, "values": {"sites": {"Li": {"Vzz_1e21_V_per_m2": -0.019, "asymmetry": 0.0, "isotope": "7Li", "quadrupole_coupling_size_MHz": 0.018, "highest_NQR_line_MHz": 0.009}, "Sc": {"Vzz_1e21_V_per_m2": 0.124, "asymmetry": 0.0, "isotope": "45Sc", "quadrupole_coupling_size_MHz": 0.661, "highest_NQR_line_MHz": 0.142}, "V": {"Vzz_1e21_V_per_m2": -0.159, "asymmetry": 0.0, "isotope": "51V", "quadrupole_coupling_size_MHz": 0.2, "highest_NQR_line_MHz": 0.043}, "Cl": {"Vzz_1e21_V_per_m2": -7.72, "asymmetry": 0.17, "Vzz_axis": "at 85° to its shortest bond (to Sc)", "isotope": "35Cl", "quadrupole_coupling_size_MHz": 15.3, "highest_NQR_line_MHz": 7.66}}}, "ground_state": {"method": "r²SCAN+U", "program": "dft", "energy_above_hull_meV_per_atom": 13, "magnetic_order": "ferromagnetic", "kind_of_order_is_decided_in_this_method": false}, "notes_on_the_results": {"notes": ["By Löwdin's projections, Cl's p orbital along the axis of Vzz holds 1.92 electrons, and the two across it 1.81 each on average. These counts move charge from anions to cations, so they compare only between sites with like neighbours, and to about 0.03 electron. In our tests an imbalance of under 0.2 electron followed the gradient poorly.", "The remaining notes are on the crystal's structure and ground state.", "The magnetic order is undecided, since the lowest states are too close to rank with confidence."]}, "run_times": {"this_property": ["r²SCAN+U single point with electric field gradients (18 atoms, 144 k-points, spin-polarised): 9 s on 16 vCPUs (AMD EPYC).", "r²SCAN+U single point (18 atoms, 144 k-points, spin-polarised): 34 s on 16 vCPUs (Intel Xeon).", "Together these used 11 vCPU-minutes."]}}